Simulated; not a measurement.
{"formula": "LiCrV(PO4)2(OH)2", "space_group": "P1", "property": "magnetic ground state among collinear orders", "method": {"name": "r²SCAN+U (U = 1 eV on Cr and 1 eV on V)", "program": "dft", "known_error": "On oxides and halides with a U in our tests, it told rightly whether a magnet has a net moment or is an antiferromagnet in 158 of 184, missed measured ordered moments by 0.3 μB on average, and gave an order to 10 of 11 that really have none. Its competing phases and elements may have used any of our builds. Put on one zero, their energies agreed within 0.13 meV per atom in nine of ten, but about one magnetic run in fifty ended in another state."}, "notes": ["The moments are spins alone, and a site's is that within a sphere whose radius is about 0.4 of its atom's shortest bond.", "In our tests on oxides, the gap in r²SCAN with a U missed measured ones by 0.5 eV on average, and was about as often too wide as too narrow."], "caution": "Some of these results are doubtful; see the notes after them.", "values": {"magnetic_order": "ferromagnetic", "kind_of_order_is_decided_in_this_method": true, "net_moment_μB_per_formula_unit": 4.0, "magnetisation_T": 0.27, "site_moments_μB": {"Cr": 2.4, "V": 0.85}, "list_of_orders": [{"order": "parallel spins", "energy_meV_per_magnetic_atom": 0}, {"order": "spins opposed in none of the Cr–V pairs at 3.59 Å, none at 3.66 Å, all of the Cr–Cr pairs at 5.21 Å and all at 5.23 Å", "energy_meV_per_magnetic_atom": 0.5}, {"order": "spins opposed in none of the Cr–V pairs at 3.59 Å, none at 3.66 Å, none of the Cr–Cr pairs at 5.21 Å and half at 5.23 Å", "energy_meV_per_magnetic_atom": 1.0}, {"order": "spins opposed in all of the Cr–V pairs at 3.59 Å, none at 3.66 Å, all of the Cr–Cr pairs at 5.21 Å and none at 5.23 Å", "energy_meV_per_magnetic_atom": 7.3}]}, "structure": {"cell": {"a": 5.211, "b": 5.233, "c": 7.251, "alpha": 106.21, "beta": 109.13, "gamma": 98.6}, "sites": [["Li", "1a", -0.0265, -0.0116, -0.0122], ["Cr", "1a", 0.8041, 0.4169, 0.8661], ["V", "1a", 0.8083, 0.4299, 0.3747], ["H", "1a", 0.1454, 0.4482, 0.2034], ["H", "1a", 0.4821, 0.4692, 0.5531], ["P", "1a", 0.1415, 0.0848, 0.6368], ["P", "1a", 0.4775, 0.7671, 0.1033], ["O", "1a", 0.0565, 0.7802, 0.4881], ["O", "1a", 0.105, 0.2739, 0.5052], ["O", "1a", 0.1676, 0.6958, 0.958], ["O", "1a", 0.4465, 0.1568, 0.7837], ["O", "1a", 0.5044, 0.5832, 0.2387], ["O", "1a", 0.5552, 0.0746, 0.2395], ["O", "1a", 0.6833, 0.4825, 0.5989], ["O", "1a", 0.6729, 0.7327, 0.986], ["O", "1a", 0.9496, 0.1089, 0.758], ["O", "1a", 0.9429, 0.3561, 0.139]], "relaxed_in": "r²SCAN+U (U = 1 eV on Cr and 1 eV on V)", "starting_structure": "a calculated one from the Materials Project"}, "ground_state": {"method": "r²SCAN+U", "program": "dft", "energy_above_hull_meV_per_atom": 6}, "notes_on_the_results": {"notes": ["By their coarse meshes of k-points, the list's energies can be several meV off.", "This is the lowest state found from 18 collinear starts. The list's distances and energies, per Cr or V atom, are from rougher runs with fewer k-points, on the structure relaxed from parallel spins. With the full k-points, and relaxed only where that promised a gain, the best other state lies 0.5 meV per Cr or V atom higher. The gap depends on the magnetic order: on the k-points of the final runs in r²SCAN+U, an order with opposed spins at +0.5 meV per Cr or V atom has a gap about 0.4 eV wider than the given order's. The list leaves out further states, from +1.0 up.", "The electrons with a U may settle in several states, and this is the lowest that a search found in this cell."]}}